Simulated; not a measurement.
{"series": "Crystals in Cmcm with 2 La, 2 Ni and 2+2 X in the primitive cell: Hall coefficients", "what_changes": "the element X, and at times its site or the structure's type", "about": "These values are gathered from the members' own records, and the series may have further members that aren't given here. A pair of members is compared in the methods that have both. The methods disagree on it if two put it in opposite orders, each by more than any stated margin, and it's otherwise too close to tell if one is within that margin. Signs are counted likewise. A percentage is null where the mean size is within the margin. Agreement between methods doesn't show that they're right.", "quantities": [{"quantity": "the mean weak-field Hall coefficient at 295 K, for equal mean free paths, in 1e-10 m³/C", "methods_and_checks": ["Plane-wave PAW DFT, on perfect crystals at zero pressure, some of which may really be disordered, or stable only at another pressure or temperature. The main method is r²SCAN. Every method takes the main one's 0 K lattice. The transport is semiclassical, and the scattering isn't calculated: all states are assumed to have equal paths. The mean is a third of the Hall tensor's trace, and is negative for electrons. Our Hall coefficients missed their lab check, which was fixed beforehand for equal paths. In 15 nonmagnetic compounds at room temperature, two of them silicides and none an aluminide, the main method's differed from the measured ones by a median 59%, with one sign wrong, and 5 of 14 elements' signs were wrong too. For equal times the compounds' differed by 57%, with no sign wrong. With the phonons' own scattering they differed by 39%, with no sign wrong, in the 14 that gave a value. Most of the measurements are of films or were read off figures, and three doubtful ones were left out. Other studies of three of our worst misses, which we looked for only afterwards, differ from those used by up to tenfold and lie nearer to ours, so these figures may overstate our errors up to twofold."], "members": [{"member": "LaNiSi2 (Cmcm)", "note": "In HSE06 the program warned of a possible lower state, with a gap or unpaired spins, though true metals can get that warning too. None was searched for. In r²SCAN its ρλ differs 2.1-fold between directions, so a polycrystal's Hall coefficient can lie far from this mean.", "r²SCAN": 1.99, "PBEsol": 1.92, "LAK": 1.9, "HSE06": 1.88, "r²SCAN with spin–orbit coupling": 1.97}, {"member": "LaNiSn2 (Cmcm)", "note": "In HSE06 the program warned of a possible lower state, with a gap or unpaired spins, though true metals can get that warning too. None was searched for.", "r²SCAN": 3.29, "PBEsol": 2.94, "LAK": 3.12, "HSE06": 3.36, "r²SCAN with spin–orbit coupling": 3.21}], "agreement": {"margin": 0.05, "all methods": {"on_each_member's_sign": {"agree": 2, "disagree": 0}, "on_each_pair's_order": {"agree": 1, "disagree": 0}}, "PBEsol against r²SCAN": {"on_each_member's_sign": {"agree": 2, "disagree": 0}, "on_each_pair's_order": {"agree": 1, "disagree": 0}, "mean_difference": -0.21, "mean_absolute_difference_as_percent_of_the_mean_size": 8.0, "mean_absolute_difference_in_changes_between_members_as_percent_of_their_mean_size": 21.5}, "LAK against r²SCAN": {"on_each_member's_sign": {"agree": 2, "disagree": 0}, "on_each_pair's_order": {"agree": 1, "disagree": 0}, "mean_difference": -0.13, "mean_absolute_difference_as_percent_of_the_mean_size": 4.9, "mean_absolute_difference_in_changes_between_members_as_percent_of_their_mean_size": 6.2}, "HSE06 against r²SCAN": {"on_each_member's_sign": {"agree": 2, "disagree": 0}, "on_each_pair's_order": {"agree": 1, "disagree": 0}, "mean_difference": -0.02, "mean_absolute_difference_as_percent_of_the_mean_size": 3.4, "mean_absolute_difference_in_changes_between_members_as_percent_of_their_mean_size": 13.8}, "r²SCAN with spin–orbit coupling against r²SCAN": {"on_each_member's_sign": {"agree": 2, "disagree": 0}, "on_each_pair's_order": {"agree": 1, "disagree": 0}, "mean_difference": -0.05, "mean_absolute_difference_as_percent_of_the_mean_size": 1.9, "mean_absolute_difference_in_changes_between_members_as_percent_of_their_mean_size": 4.6}}}, {"quantity": "the mean weak-field Hall coefficient at 295 K, for equal relaxation times, in 1e-10 m³/C", "methods_and_checks": ["Plane-wave PAW DFT, on perfect crystals at zero pressure, some of which may really be disordered, or stable only at another pressure or temperature. The main method is r²SCAN. Every method takes the main one's 0 K lattice. The transport is semiclassical, and the scattering isn't calculated: all states are assumed to have equal times. The mean is a third of the Hall tensor's trace, and is negative for electrons. Our Hall coefficients missed their lab check, which was fixed beforehand for equal paths. In 15 nonmagnetic compounds at room temperature, two of them silicides and none an aluminide, the main method's differed from the measured ones by a median 59%, with one sign wrong, and 5 of 14 elements' signs were wrong too. For equal times the compounds' differed by 57%, with no sign wrong. With the phonons' own scattering they differed by 39%, with no sign wrong, in the 14 that gave a value. Most of the measurements are of films or were read off figures, and three doubtful ones were left out. Other studies of three of our worst misses, which we looked for only afterwards, differ from those used by up to tenfold and lie nearer to ours, so these figures may overstate our errors up to twofold."], "members": [{"member": "LaNiSi2 (Cmcm)", "note": "In HSE06 the program warned of a possible lower state, with a gap or unpaired spins, though true metals can get that warning too. None was searched for. In r²SCAN its ρλ differs 2.1-fold between directions, so a polycrystal's Hall coefficient can lie far from this mean.", "r²SCAN": 2.22, "PBEsol": 2.12, "LAK": 2.24, "HSE06": 2.28, "r²SCAN with spin–orbit coupling": 2.22}, {"member": "LaNiSn2 (Cmcm)", "note": "In HSE06 the program warned of a possible lower state, with a gap or unpaired spins, though true metals can get that warning too. None was searched for.", "r²SCAN": 3.62, "PBEsol": 3.63, "LAK": 3.51, "HSE06": 3.22, "r²SCAN with spin–orbit coupling": 3.58}], "agreement": {"margin": 0.05, "all methods": {"on_each_member's_sign": {"agree": 2, "disagree": 0}, "on_each_pair's_order": {"agree": 1, "disagree": 0}}, "PBEsol against r²SCAN": {"on_each_member's_sign": {"agree": 2, "disagree": 0}, "on_each_pair's_order": {"agree": 1, "disagree": 0}, "mean_difference": -0.045, "mean_absolute_difference_as_percent_of_the_mean_size": 1.9, "mean_absolute_difference_in_changes_between_members_as_percent_of_their_mean_size": 7.9}, "LAK against r²SCAN": {"on_each_member's_sign": {"agree": 2, "disagree": 0}, "on_each_pair's_order": {"agree": 1, "disagree": 0}, "mean_difference": -0.045, "mean_absolute_difference_as_percent_of_the_mean_size": 2.2, "mean_absolute_difference_in_changes_between_members_as_percent_of_their_mean_size": 9.3}, "HSE06 against r²SCAN": {"on_each_member's_sign": {"agree": 2, "disagree": 0}, "on_each_pair's_order": {"agree": 1, "disagree": 0}, "mean_difference": -0.17, "mean_absolute_difference_as_percent_of_the_mean_size": 7.9, "mean_absolute_difference_in_changes_between_members_as_percent_of_their_mean_size": 32.9}, "r²SCAN with spin–orbit coupling against r²SCAN": {"on_each_member's_sign": {"agree": 2, "disagree": 0}, "on_each_pair's_order": {"agree": 1, "disagree": 0}, "mean_difference": -0.02, "mean_absolute_difference_as_percent_of_the_mean_size": 0.7, "mean_absolute_difference_in_changes_between_members_as_percent_of_their_mean_size": 2.9}}}, {"quantity": "the transverse magnetoresistance at 295 K, in 10 T and for a path of 10 nm, in %", "methods_and_checks": ["Plane-wave PAW DFT, on perfect crystals at zero pressure, some of which may really be disordered, or stable only at another pressure or temperature. The main method is r²SCAN. Every method takes the main one's 0 K lattice. The transport is semiclassical, and the scattering isn't calculated: all states are assumed to have equal paths. It's a mean over three axes at right angles, and has no lab check."], "members": [{"member": "LaNiSi2 (Cmcm)", "note": "In HSE06 the program warned of a possible lower state, with a gap or unpaired spins, though true metals can get that warning too. None was searched for.", "r²SCAN": 2.1, "PBEsol": 2.1, "LAK": 2.1, "HSE06": 2.1, "r²SCAN with spin–orbit coupling": 2.0}, {"member": "LaNiSn2 (Cmcm)", "note": "In HSE06 the program warned of a possible lower state, with a gap or unpaired spins, though true metals can get that warning too. None was searched for.", "r²SCAN": 2.1, "PBEsol": 2.2, "LAK": 2.1, "HSE06": 2.1, "r²SCAN with spin–orbit coupling": 1.9}], "agreement": {"margin": 0.01, "all methods": {"on_each_member's_sign": {"agree": 2, "disagree": 0}, "on_each_pair's_order": {"agree": 0, "disagree": 1}}, "PBEsol against r²SCAN": {"on_each_member's_sign": {"agree": 2, "disagree": 0}, "on_each_pair's_order": {"agree": 0, "disagree": 0, "too_close_to_tell": 1}, "mean_difference": 0.05, "mean_absolute_difference_as_percent_of_the_mean_size": 2.4, "mean_absolute_difference_in_changes_between_members_as_percent_of_their_mean_size": null}, "LAK against r²SCAN": {"on_each_member's_sign": {"agree": 2, "disagree": 0}, "on_each_pair's_order": {"agree": 0, "disagree": 0, "too_close_to_tell": 1}, "mean_difference": 0.0, "mean_absolute_difference_as_percent_of_the_mean_size": 0.0, "mean_absolute_difference_in_changes_between_members_as_percent_of_their_mean_size": null}, "HSE06 against r²SCAN": {"on_each_member's_sign": {"agree": 2, "disagree": 0}, "on_each_pair's_order": {"agree": 0, "disagree": 0, "too_close_to_tell": 1}, "mean_difference": 0.0, "mean_absolute_difference_as_percent_of_the_mean_size": 0.0, "mean_absolute_difference_in_changes_between_members_as_percent_of_their_mean_size": null}, "r²SCAN with spin–orbit coupling against r²SCAN": {"on_each_member's_sign": {"agree": 2, "disagree": 0}, "on_each_pair's_order": {"agree": 0, "disagree": 0, "too_close_to_tell": 1}, "mean_difference": -0.15, "mean_absolute_difference_as_percent_of_the_mean_size": 7.1, "mean_absolute_difference_in_changes_between_members_as_percent_of_their_mean_size": null}}}]}